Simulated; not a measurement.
{"formula": "CeRu4Sn6", "space_group": "I-42m", "property": "orbital make-up of the electronic states", "method": {"name": "r²SCAN, with Löwdin's projections of the states", "program": "our DFT code", "known_error": "In our tests on 61 crystals, our DFT code and VASP agreed within 0.05 eV on a centre and 1 point on a share nine times in ten, but another choice of orbitals often changes a share by 10 to 60% of itself, and typically moves a centre by 0.1 eV, or by 0.3 for an early metal's d and 0.7 for a metal's p."}, "notes": ["Our DFT code projects the states on free atoms' orbitals, made orthogonal by Löwdin's method, and our own script averages over energy, so counts and shares are approximate.", "A shell's centre is the mean energy of the middle 80% of its filled states, over all its element's atoms, and its marks are the means around their 10% and 90% points. Its count includes its share of the bonds, so a formally empty shell has one too.", "Energies are from the Fermi level, and states are counted down to −12 eV, or −17 for Ce 5d, Sn 5s and Sn 5p. A shell may have gaps between its marks, so its centre is a mean and needn't be a level. Weight in a distant band can pull a mark far out, and the centre too.", "Densities of states are of both spins, and are converged to about 5%, except beside narrow peaks and in dips. Those at the Fermi level are averaged over about 0.1 eV, so beside a steep edge they take in its tail.", "The rest of the states lies in shells that aren't named, such as most elements' outer s, or in no orbital, as between the atoms. Most metals' empty p shells aren't projected on, so their neighbours' counts and shares take in part of that weight.", "The d shell of Ce is wide enough to take in part of the neighbours' states, so its weight in the filled states and at the Fermi level can be too high.", "These states are calculated without spin–orbit coupling, which would split Ce 4f and Sn 5p.", "The remaining notes are on the crystal's structure and ground state.", "r²SCAN leaves the 4f electron of trivalent Ce at the Fermi level, which can make an insulator a metal. A partly filled 4f shell has several states in r²SCAN, and a calculation can end in one that is up to 0.1 eV per atom above the lowest.", "r²SCAN can give a metal moments that are too large, or that the real one lacks, and can choose the wrong order."], "values": {"filled_shells": {"Ce 5d": {"electrons_per_atom": 2.2, "centre_eV": -2.37, "lower_mark_eV": -7.0, "upper_mark_eV": -0.5}, "Ce 4f": {"electrons_per_atom": 1.1, "centre_eV": -0.5, "lower_mark_eV": -1.7, "upper_mark_eV": -0.1}, "Ru 4d": {"electrons_per_atom": 7.6, "centre_eV": -1.97, "lower_mark_eV": -4.4, "upper_mark_eV": -0.6}, "Sn 5s": {"electrons_per_atom": 1.4, "centre_eV": -7.3, "lower_mark_eV": -9.2, "upper_mark_eV": -3.2}, "Sn 5p": {"electrons_per_atom": 2.4, "centre_eV": -2.8, "lower_mark_eV": -6.3, "upper_mark_eV": -0.7}}, "states_at_the_fermi_level_per_eV_per_atom": 0.46, "mean_states_per_eV_per_atom_in_ranges_from_the_fermi_level": {"−1.5 to 0 eV": 1.19, "−0.3 to 0 eV": 0.48, "0 to 0.3 eV": 0.33, "0 to 1.5 eV": 0.97}, "shares_at_the_fermi_level_percent": {"Ce 4f": 37, "Ru 4d": 31, "Sn 5p": 21, "Ce 5d": 6, "Sn 5s": 2, "the rest": 4}, "states_at_the_fermi_level_per_eV_per_atom_of_its_element": {"Ce 5d": 0.29, "Ce 4f": 1.86, "Ru 4d": 0.38, "Sn 5s": 0.013, "Sn 5p": 0.18}}, "structure": {"cell": {"a": 6.892, "c": 9.803}, "sites": [["Ce", "2a", 0, 0, 0], ["Ru", "8i", 0.1747, 0.1747, 0.4223], ["Sn", "4c", 0, 0.5, 0], ["Sn", "8i", 0.1755, 0.1755, 0.7042]], "relaxed_in": "r²SCAN", "starting_structure": "a calculated one from the Materials Project"}, "ground_state": {"method": "r²SCAN", "program": "our DFT code", "energy_above_hull_meV_per_atom": 0, "magnetic_order": "antiferromagnetic"}, "notes_on_the_results": {"notes": ["Within 1.5 eV of the Fermi level the density of states, per eV and atom and averaged over about 0.1 eV, is highest (2.70) at +1.15 eV. It stays above half of that from +1.02 to +1.33 eV. Within 1.5 eV of the Fermi level it is lowest (0.14) at +0.30 eV."]}, "run_times": {"this_property": ["Our DFT code, r²SCAN single point with density of states (22 atoms, 100 k-points, 700-point k-mesh for the density of states, spin-polarised): 3.9 min on 16 vCPUs (AMD EPYC)."]}}